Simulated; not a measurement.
{"formula": "Cs4PmAc3S8", "space_group": "R-3m", "property": "relaxed structure and formation energy", "method": {"name": "r²SCAN+rVV10", "program": "our DFT code", "known_error": "On compounds with a large volume per atom in our tests, it missed measured formation enthalpies by 0.06 eV per atom and volumes by 1.7% on average."}, "notes": ["A learned potential took the relaxation's first steps, and DFT finished it. No distortion of lower symmetry was looked for, except any that an order of spins or orbitals brings, so the crystal may be unstable against one.", "The values with spin–orbit coupling rest on a further run, with no atom moved. All the others leave it out. In our tests on six compounds, our DFT code and VASP differed by 0.01 eV per atom on average in the coupling's effect on the formation energy.", "The hull is built from a list of measured and predicted phases of these elements, in the same method. Most of those were relaxed by a learned potential and then loosely by DFT, which in a few left the potential's cell as it was.", "The density takes Pm's mass number as 145.", "A label such as Cs1 counts that element's sites, in the structure's order.", "The formation energy is relative to bcc Cs, double hcp Pm, fcc Ac and orthorhombic S₈.", "Our list of phases has no other structure of this formula, so none was compared.", "Pm is calculated as trivalent, with its 4f electrons held in the core, so their moment and levels are left out. Its PAW file is pslibrary's, regenerated with an added f projector that was set by agreement with VASP.", "Holding 4f in the core leaves false steps in formation energy from one lanthanide to the next. The energy above the hull mostly cancels these steps. A frozen 4f shell overstates the lanthanides' contraction. In our r²SCAN tests against measured cells, insulators' volumes were typically 2% too large with Pr or Nd and 1 to 2% too small with Dy to Tm, against 0.5% too large with Y, La or Lu.", "Promethium and actinium have no stable isotopes, so this crystal is radioactive.", "The gap in r²SCAN+rVV10 is usually too narrow, but the 4f levels that are left out, above all Pr's and Tb's, can really lie inside a wide gap, and make the real one narrower still.", "With spin–orbit coupling a gap in r²SCAN+rVV10 is usually too narrow, so it needn't be nearer the real one than the gap without.", "Its values with spin–orbit coupling are our DFT code's without it, plus the changes that VASP finds in r²SCAN, since our DFT code can't add it with our PAW files that hold 4f electrons in the core."], "caution": "Some of these results are doubtful; see the notes after them.", "structure": {"cell": {"a": 8.772, "c": 24.175}, "sites": [["Cs", "3a", 0, 0, 0], ["Cs", "9e", 0.5, 0, 0], ["Pm", "3b", 0, 0, 0.5], ["Ac", "9d", 0.5, 0, 0.5], ["S", "6c", 0, 0, 0.2322], ["S", "18h", 0.1606, 0.8394, 0.5637]], "relaxed_in": "r²SCAN+rVV10", "before_relaxation": {"source": "a calculated one from the Alexandria database", "space_group": "R-3m", "cell": {"a": 8.849, "c": 24.341}, "sites": [["Cs", "3a", 0, 0, 0], ["Cs", "9e", 0.5, 0, 0], ["Pm", "3b", 0, 0, 0.5], ["Ac", "9d", 0.5, 0, 0.5], ["S", "6c", 0, 0, 0.2312], ["S", "18h", 0.1608, 0.8392, 0.5629]]}}, "values": {"formation_energy_eV_per_atom": -2.172, "energy_above_hull_meV_per_atom": 10, "band_gap_eV": 2.79, "density_g_per_cm3": 4.99, "volume_Å3_per_atom": 33.56, "magnetic_order_without_4f_moments": "none", "formation_energy_with_spin_orbit_eV_per_atom": -2.158, "band_gap_with_spin_orbit_eV": 2.69, "dimensions_of_bonding": 3, "is_polar": false, "nearest_neighbours_Å": {"Pm–S": 2.89, "Ac–S": 2.99, "Cs–S": 3.52}, "neighbours": {"Cs1": "6 S at 3.62 Å [CsS₆ octahedron, angles 78 to 102°]", "Cs2": "6 S at 3.52 Å [CsS₆ octahedron, angles 74 to 106°]", "Pm": "6 S at 2.89 Å [PmS₆ octahedron, angles 86 to 94°]", "Ac": "6 S (2 at 2.99 and 4 at 3.00 Å) [AcS₆ octahedron, angles 82 to 98°]", "S1": "3 Ac at 2.99 Å and 3 Cs at 3.52 Å", "S2": "1 Pm at 2.89 Å, 2 Ac at 3.00 Å and 3 Cs (2 at 3.52 and 1 at 3.62 Å)"}, "lowest_mixture_of_other_formulas": [{"formula": "CsAcS2", "space_group": "P6_3/mmc", "share_of_atoms": 0.75, "formation_energy_eV_per_atom": -2.192, "structure_is_by_analogy": true}, {"formula": "CsPmS2", "space_group": "P6_3/mmc", "share_of_atoms": 0.25, "formation_energy_eV_per_atom": -2.147, "structure_is_by_analogy": true}], "energy_above_that_mixture_meV_per_atom": 10}, "notes_on_the_results": {"notes": ["Through its 6 S, Pm shares edges with 6 Ac. Through its 6 S, Ac shares edges with 2 Pm and 4 Ac. That count leaves out Cs.", "No moments survive from a start with parallel spins.", "Whether the band gap is direct is left open, since the calculated cell is nearly 4 copies of a smaller one, whose bands it folds together.", "In VASP's r²SCAN, the gap with spin–orbit coupling is 2.76 eV, against 2.86 eV without it. Its band edges weren't searched for again with spin–orbit coupling, so its gap with that may be too wide."]}, "run_times": {"relaxation_and_ground_state": ["The learned potential PET-OMat, first guess at the structure, which DFT may not use (16 atoms): 10 s on 4 vCPUs (AMD EPYC).", "Our DFT code, r²SCAN+rVV10 single point (16 atoms, 25 k-points, spin-polarised): 89 s on 4 vCPUs (Intel Xeon).", "Our DFT code, r²SCAN+rVV10 single point (16 atoms, 108 k-points): 20 s on 16 vCPUs (Intel Xeon).", "Our DFT code, r²SCAN+rVV10 relaxation (16 atoms, 25 k-points, 4 steps): 44 s on 16 vCPUs (Intel Xeon).", "Our DFT code, r²SCAN+rVV10 single point with band energies, 2 runs (16 atoms, 25 k-points): 14 s (bands at 28 k-points) and 18 s (bands at 16 k-points) on 16 vCPUs (Intel Xeon)."]}}